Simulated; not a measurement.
{"formula": "La2NBr2F", "space_group": "Ibam", "property": "point defect", "of": {"defect": "C on N's site"}, "method": {"name": "r²SCAN supercell at one k-point, searched from several starting structures in PBEsol, corrected for its size, and set against HSE06's band edges", "program": "VASP 6.6.1, with our DFT code for the band edges and the permittivity, and pydefect 0.10.1 for the correction", "known_error": "Twenty-four acceptors' levels were 0.26 eV from measured ones on average, and mostly too deep; formation energies were 0.5 eV off for Schottky and Frenkel pairs, nearly all in halides, and a like calculation of neutral oxygen vacancies was 0.8 eV off."}, "notes": ["Charges from +3 to −1 were calculated, in a supercell of 60 atoms whose images lie 12.0 Å apart. There, at one mean-value k-point, away from Γ, VASP relaxed 16 defect structures with PBEsol, and then, with r²SCAN, the best at each charge that the defect held. A relaxation stops, often at its first step in the second functional, once it is predicted to gain under 4 meV more in the first or 8 meV in the second, and that gain is counted. One that runs out of steps may have up to 50 meV left. The size correction (after Kumagai and Oba) uses a static permittivity of 12.2 to 18.1 by axis.", "Only the nearest neighbours are listed, so longer bonds may be left out.", "The remaining notes are on the crystal's structure and ground state.", "The gap of a halide in r²SCAN is typically 25 to 35% too narrow, by our tests."], "caution": "Some of these results are doubtful; see the notes after them.", "structure": {"cell": {"a": 6.016, "b": 14.862, "c": 5.983}, "sites": [["La", "8j", 0.2154, 0.0838, 0], ["N", "4a", 0, 0, 0.25], ["Br", "8j", 0.2323, 0.3193, 0], ["F", "4b", 0.5, 0, 0.25]], "relaxed_in": "r²SCAN", "starting_structure": "a calculated one, made by putting other elements into a structure from the Materials Project or the Crystallography Open Database and relaxing it with the learned potential PET-OMat"}, "values": {"stable_charges": null, "transition_levels": null, "formation_energy_with_fermi_level_at_valence_band_top_eV": null, "formation_energy_with_fermi_level_in_mid_gap_eV": null}, "ground_state": {"method": "r²SCAN", "program": "our DFT code", "energy_above_hull_meV_per_atom": 0, "magnetic_order": "none"}, "notes_on_the_results": {"notes": ["The band edges are HSE06's, by our DFT code, 3.8 eV apart. Aligned by the mean electrostatic potential, HSE06's valence-band top lies 0.42 eV below r²SCAN's, and its conduction-band bottom 0.27 eV above r²SCAN's, whose gap is 3.07 eV with the supercell's settings. Unless it is said below, a deep level stays put while those edges move, so its depth changes by that edge's shift.", "The defect's levels aren't settled, since at a charge of +1 a run didn't finish or didn't settle.", "The study goes on without counting those runs of the defect, so none of the numbers below is settled. As the Fermi level rises through the gap, the defect's charge goes from +3 to −1. (+3/−1) lies 2.05 eV above the valence-band top and 1.71 eV below the conduction-band bottom. It takes more than one electron at once (negative U), and there the charge +2 lies 0.01 eV higher, +1 lies 0.54 eV higher and 0 lies 0.15 eV higher. A missing state could only deepen the acceptor level.", "At a charge of −1, it has 4 La at 2.33 Å, where N had 4 La at 2.34 Å. At a charge of +3, it has 1 N at 1.29 Å and 2 La at 2.50 Å, where N had 4 La at 2.34 Å (of which 2 La are now 2.87 to 2.91 Å away), and lies 0.7 Å off the site, and one N atom has moved 1.0 Å towards the defect's site.", "Formation energy, not settled: 1.08 eV with the Fermi level in mid-gap (−4.57 eV at the valence-band top and −0.14 eV at the conduction-band bottom), under the conditions of growth that favour the defect most, with chemical potentials, counted from the elements at 0 K, of 0.00 eV for C and −2.90 eV for N, in equilibrium with solid La₃C₂Br₃ from the Materials Project and solid LaBrF₂ from our own calculations. Where the energy is below zero, the defect would form until it had moved the Fermi level.", "At a charge of −1 the defect can capture a hole from the valence-band top, which frees 1.90 eV. Its luminescence isn't settled, since its levels aren't, so these numbers are only for information. The atoms then move, by 2.3 amu^½ Å in mass-weighted distance, and give 0.68 eV to phonons, so the emission peaks at 1.23 eV. Of that relaxation, 0.28 eV is the correction for the cell's size, mostly for the ions' polarisation beyond it. The motion and its forces are only those within the cell. By the forces that set off that motion, the phonons' mean energy is 42 meV, and so the Huang–Rhys factor is 16. That makes the band 0.39 eV wide at half its height in the cold, and 0.48 eV at 300 K. The two states' parabolas cross 0.56 eV up, which is the classical barrier to capture without light. Any error in HSE06's gap passes into these energies. This capture is at the level (0/−1), 1.90 eV above the valence-band top and 1.86 eV below the conduction-band bottom. That isn't among the levels above, since the state at a charge of 0 misses being stable by 0.15 eV where it comes nearest. In that state, with one unpaired electron and 53% of the atoms' spin on one C, it has 4 La at 2.40 Å, where N had 4 La at 2.34 Å.", "At a charge of +1 at least one starting structure didn't settle, or rearranged the whole cell, and is left out. Much of the conduction-band bottom lies on La, whose 4f levels r²SCAN misplaces, so the defect's levels are less sure than usual."]}, "run_times": {"this_property": ["Our DFT code, r²SCAN single point (12 atoms, 32 k-points): 9 s on 4 vCPUs (Intel Xeon).", "Our DFT code, HSE06 single point with band energies (12 atoms, 32 k-points, bands at 1 k-point): 82 s on 16 vCPUs (Intel Xeon).", "Our DFT code, r²SCAN single point with band energies (12 atoms, 64 k-points, bands at 4 k-points): 17 s on 4 vCPUs (Intel Xeon).", "Our DFT code, r²SCAN DFPT Γ-point phonons, permittivity and Born charges with their ground state (12 atoms, 32 k-points, further k-points of its own for the field's response): 37 s on 16 vCPUs (Intel Xeon).", "pydefect, finite-size charge corrections, 17 runs: 1 to 3 s each on 4 vCPUs (AMD EPYC), summing to 33 s.", "Its runs, timed or not, include those on the perfect crystal, and any on an element, but not those behind its hull of competing phases."]}}